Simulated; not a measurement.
{"formula": "Nb2NiPd", "space_group": "P4/mmm", "property": "optical response and colour of a metal", "method": {"name": "r²SCAN", "program": "dft", "known_error": "In our tests on 21 metals, its reflectance near 633 nm missed the measured one by 4 percentage points in the median, but by 19 to 28 in copper, TiN and AuAl₂, and in an earlier test by 38 in VN."}, "notes": ["The spectrum is that of independent particles, without local fields or spin–orbit coupling. The free electrons' damping isn't calculated, but taken as 0.1 eV. The transitions between bands are smeared by 0.1 eV, and their lifetimes, which would smooth peaks and dips, are left out.", "A reflectance is a flat surface's at normal incidence, and the colour is that of its mirror reflection in daylight. They and ε are means over polarisations. The film is free-standing and has that mean ε, and the sunlight is AM1.5G. The sphere is far smaller than the wavelength, and a value for a range is a mean over photon energy. The dip is the lowest clear local minimum from 390 to 750 nm, and its place is only rough.", "The lowest plasmon is taken as the first energy at which ε₁ rises through zero with an ε₂ under 2, or under 5 if that zero is sharp. The strongest peak of energy loss can lie far higher. Over 8 eV ε₁ often grazes zero, so the plasmon can be many eV wide, and another zero could have counted. Its energy hasn't been tested against measurement."], "values": {"unscreened_plasma_energy_of_free_electrons_eV": 6.13, "least_unscreened_plasma_energy_over_polarisations_eV": 5.63, "polarisation_of_plasmon_and_onset": "across c", "lowest_plasmon_eV": 13.14, "interband_onset_eV": null, "reflectance_percent": {"450 nm": 51, "550 nm": 60, "633 nm": 67, "650 nm": 67}, "permittivity_at_633_nm": {"ε1": -12, "ε2": 21}, "dip_in_reflectance": {"wavelength_nm": 450, "reflectance_percent": 51}, "interband_ε2": {"0.5 eV": 54, "0.75 eV": 62, "1 eV": 53, "1.25 eV": 43, "1.5 eV": 33, "2 eV": 20, "3 eV": 19, "5 eV": 12}, "plasmonic_quality_−ε1/ε2_at_633_nm": 0.57, "colour_CIELAB": {"L*": 82, "a*": 4, "b*": 8, "C*": 9}, "sunlight_absorbed_by_an_opaque_piece_percent": 33, "daylight_through_a_10_nm_film_percent": 24, "width_of_hyperbolic_range_eV": 0.0, "absorption_of_a_small_sphere_in_water_um2_per_um3": {"400 to 700 nm": 14, "700 to 1350 nm": 3.7}, "mean_interband_ε2_from_800_to_2500_nm": 50}, "structure": {"cell": {"a": 2.769, "c": 7.861}, "sites": [["Nb", "2g", 0, 0, 0.2341], ["Ni", "1c", 0.5, 0.5, 0], ["Pd", "1d", 0.5, 0.5, 0.5]], "relaxed_in": "r²SCAN", "starting_structure": "a calculated one from the Alexandria database"}, "ground_state": {"method": "r²SCAN", "program": "dft", "energy_above_hull_meV_per_atom": 62, "magnetic_order": "none"}, "notes_on_the_results": {"notes": ["The free electrons' plasma energy is 6.13 eV (6.4 across c and 5.6 along c). The plasmon is given for light polarised across c, where the crystal conducts best. With the transitions between bands, the lowest plasmon lies at 13.14 eV, where that polarisation's ε₁ rises through zero and ε₂, with the free electrons' part, is 1.7.", "Up to 8 eV, the mean ε₂ of the transitions between bands has a local peak of 19 at 3.1 eV. For light polarised across c, the ε₂ of the transitions between bands is already over 1 at 0.3 eV, the lowest energy that is looked at, so no onset is given. A clear window, in which it stays under 1 just above the plasmon, is looked for only where the plasmon lies under 5 eV.", "At 633 nm, by axis, ε is −18 + 23i across c and −1.6 + 19i along c. Depending on the polarisation, it reflects 73% across c and 55% along c, a contrast of 18 points.", "The absorption of a small sphere of it in water has no strong, clear peak between 0.5 and 5 eV, but rises to 43 μm² per μm³ by 5 eV. The sphere's plasmon needs ε₁ near −3.5 and a small ε₂.", "From 2.40 eV to 3.52 eV, ε₁ is negative for one polarisation and positive for another, and that is the widest of several such stretches. But to count as hyperbolic it has to be larger in size than ε₂ in both, and no such range is 0.05 eV wide. Within that stretch it comes nearest at 3.08 eV, where ε is −2.8 + 21i across c and 2.1 + 16i along c."]}, "run_times": {"this_property": ["r²SCAN single point with independent-particle optics (4 atoms, 968 k-points, 484-point k-mesh for the optics, 73 bands, k·p interpolation between the k-points): 37 s on 4 vCPUs (AMD EPYC)."]}}